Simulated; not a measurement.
{"formula": "KI", "space_group": "Fm-3m", "property": "the electronic and static permittivities, Born charges and optical vibrations at Γ", "method": {"name": "the dielectric response, starting from the crystal as relaxed in RPBE", "program": "our DFT code", "run_in": "RPBE", "as_run": ["Our DFT code calculated the response to a field and the vibrations at Γ by perturbation theory in RPBE, for the relaxed crystal."], "by_quantity": ["birefringence: RPBE, of the electrons alone, at long wavelengths; in size", "refractive index: RPBE, of the electrons alone, at long wavelengths"], "in_general": "Perturbation theory gives the electronic permittivity and, except in most magnets, the Born charges. Where it can't take the ground state's functional, another stands in. Harmonic vibrations give the ions' part. Against measurements, r²SCAN's electronic permittivity was typically 5% off (HSE06's 2%), at worst 31% high or 66% low, and the top frequency 3%. Across 120 crystals, r²SCAN's static permittivity was typically 4% off below 20, and 21% above. Our DFT code gives the electrons' response and force constants. A repeat uses VASP. Our own scripts take slopes where runs give only forces or Berry phases, impose symmetry and sum rules, find the modes, and apply Gonze and Lee's formulas."}, "notes": ["Our DFT code calculated the response to a field and the vibrations at Γ by perturbation theory in RPBE, for the relaxed crystal."], "structure": {"cell": {"a": 7.427}, "sites": [["K", "4a", 0, 0, 0], ["I", "4b", 0.5, 0.5, 0.5]], "relaxed_in": "RPBE", "starting_structure": "a measured one from the Crystallography Open Database"}, "values": {"electronic_permittivity": 2.6, "static_permittivity": 7.0, "refractive_index": 1.612, "birefringence": 0, "lowest_optical_vibration_at_Γ_in_cm⁻¹": 71, "highest_vibration_at_Γ_without_the_longitudinal_shift_in_cm⁻¹": 71, "highest_vibration_at_Γ_with_the_longitudinal_shift_in_cm⁻¹": 117}, "notes_on_the_results": {"notes": ["Electronic permittivity ε∞, with the ions held: 2.60. Well below the gap and above the vibrations, the mean gives a refractive index of 1.612.", "Born charges in e, as means over directions: K +1.18, I −1.18.", "Static permittivity, with the ions free and the cell held: 7.01. The ions' part comes from the vibration at 71 cm⁻¹, whose kinetic energy is 76% K and 24% I.", "Optical vibrations at Γ, without the longitudinal shift, in cm⁻¹: 71* (×3). Those marked * are infrared-active. With the field that a long polar wave brings, the highest frequency in any direction is 117 cm⁻¹."]}, "run_times": {"this_calculation": ["Our DFT code, RPBE DFPT Γ-point phonons, permittivity and Born charges with their ground state (2 atoms, 5×5×5 k-mesh, 6×6×6 k-mesh for the field's response in a reduced basis): 13 s on 4 vCPUs (Intel Xeon)."]}}